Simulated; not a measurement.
{"subject": "Diffusion of one Al adatom on bare GaAs(110)", "series": ["Adatoms on bare GaAs(110), in which the adatom changes", "Al adatoms on bare faces of compounds and semiconductors, in which the substrate changes"], "substrate": "The cell has Ga₃₀As₃₀ and one adatom, in 11.98 × 11.30 Å at 90°, and is 24.0 Å high. The slab was cut from the bulk crystal, with 5 atomic layers and a bare, relaxed back. The lowest 2 are held. Its lattice constants are r²SCAN+rVV10's. The clean slab was relaxed in each semilocal method, also from one random shake, which found nothing lower by over 0.02 eV.", "method": {"r²SCAN+rVV10": "Plane-wave PAW in the DFT code, with a cutoff of 450 eV (the middle of a smooth one), 2 × 2 k-points shifted off Γ, Gaussian smearing of 0.01 eV extrapolated to zero, and a dipole correction. Spin is collinear, with a free moment. Each site and saddle is converged to 0.03 eV/Å on DFT's own forces, and each saddle's DFT curvature along its path is negative or nearly zero, unless a doubt says otherwise. Forces had an SCF tolerance of 1e-6 eV an atom, which is looser than the default. Each energy had the default, and the program's search for lower electronic states.", "rev-vdW-DF2": "Converged in the same way in the same cell, with a cutoff of 420 eV. Its points began at r²SCAN+rVV10's, and it had no search of its own for other sites or paths.", "PBEsol": "Converged in the same way in the same cell, with a cutoff of 420 eV. r²SCAN+rVV10's points didn't give its barriers, so it had a search of its own, from those paths.", "HSE06+D3(BJ)": "Single points on r²SCAN+rVV10's structures, at 420 eV, with the search for lower electronic states. D3 has its published weights, under which its coefficients can jump along a path, so the barriers are HSE06's without it. Only each route's highest saddle was repeated.", "search": "The learned potential PET-MAD-S v1.6.0, corrected to this case's 70 r²SCAN+rVV10 points, proposed the structures. From 16 unlike places it found 3 sites and traced 4 paths between sites. Exchange with the surface's atoms isn't covered. Every energy here is DFT's, but which sites a saddle joins, and the stability of each point in other directions, rest on that corrected potential. One more round let routes stop at minima beneath the surface that lie above the lowest site, and gave no clearly lower route on the corrected potential.", "left_out": "The energies have no zero-point or thermal part, and no spin–orbit coupling. The cell is neutral, and the surface has no defects but those named."}, "known_errors": ["Against 87 measured barriers on flat faces, mostly of metals, r²SCAN+rVV10's median error is 26% (0.08 eV), more often too high than too low, which misses our mark of 20%. Between cases that share an adatom or a substrate and differ by over 0.1 eV, it has the right order in 169 of 186 pairs, with a mean error of 47% of the mean difference. The measurements have errors too, and those of different laboratories sometimes differ severalfold. Only 9 of them aren't on metals (Ge(001), Si(001), TiO2(110), graphene), and there the median error is 31% (0.09 eV), or 26% in PBEsol.", "Against 26 measured adsorption energies of metal atoms, nearly all on metals, r²SCAN+rVV10's median error is 26% (0.53 eV; always guessing the measured median gives 15%), and it binds too strongly in 21. That misses our mark of 10%.", "A harder search from other starts, begun on another potential, was made for 19 random cases of this sort (4 slower ones, on the less symmetric faces above all, had not ended, and may do worse). It changed 1 of 18 barriers by over 0.03 eV (+0.12 eV), and 3 more had a value in only one of the searches. Rearranged structures are only met by chance, and it met one over 0.1 eV below the usual search's lowest in 4 of those cases. In one its lowest site was 0.1 eV (3%) lower.", "Thicker or wider slabs of this sort weren't tried with an adatom."], "meanings": "An adsorption energy is from the clean slab and the free atom, and is negative where the atom binds. A barrier for hopping is the highest saddle on the lowest route that was found from the adatom's lowest site to a copy of it, less that site's energy. A structure counts as rearranged, and not as a site, if an atom of the slab has left its place, or if the adatom lies over 2 Å below where it would touch the slab from above (by covalent radii).", "energies_eV": {"barrier for hopping, in the easiest direction": {"r²SCAN+rVV10": 0.216, "rev-vdW-DF2": 0.199, "PBEsol": 0.37, "HSE06": 0.217}, "barrier for hopping, in any other direction": {"r²SCAN+rVV10": 0.721, "rev-vdW-DF2": 0.598, "PBEsol": 0.756, "HSE06": 0.697}, "adsorption energy": {"r²SCAN+rVV10": -2.302, "rev-vdW-DF2": -2.161, "PBEsol": -2.522, "HSE06+D3(BJ)": -2.298}}, "agreement_between_methods": ["The barrier for hopping spans 0.171 eV among these 4 methods, or 68% of their mean size.", "The adsorption energy spans 0.361 eV among these 4 methods, or 16% of their mean size.", "They agree on the sign of each energy that more than one of them gives."], "rates_per_second": {"about": "At 25, 100, 250 and 400 °C, for crossing one copy of that saddle from the site that its barrier counts from, by transition-state theory with no tunnelling or recrossing. Every method takes r²SCAN+rVV10's prefactors, which treat the adatom alone, on a held slab, as a quantum harmonic oscillator. The prefactors haven't been checked against measurements, and an error of 0.1 eV in a barrier changes a rate 49-fold at 25 °C and 5.6-fold at 400 °C.", "hopping, in the easiest direction": {"prefactor": "3.4e12, 3.4e12, 3.4e12, 3.4e12 (from vibrations of 3.7, 3.9 and 6.3 THz at the site, and 4.5 and 5.9 THz across the saddle)", "r²SCAN+rVV10": "7.6e8, 4.1e9, 2.8e10, 8.1e10", "rev-vdW-DF2": "1.5e9, 6.9e9, 4.1e10, 1.1e11", "PBEsol": "1.9e6, 3.4e7, 9.2e8, 5.7e9", "HSE06": "7.3e8, 4.0e9, 2.7e10, 8.0e10", "fastest_over_slowest": "7.8e2, 2.0e2, 44, 19"}, "hopping, in any other direction": {"prefactor": "4.7e12, 4.6e12, 4.6e12, 4.6e12 (from vibrations of 3.7, 3.9 and 6.3 THz at the site, and 3.9 and 5.0 THz across the saddle)", "r²SCAN+rVV10": "3.0e0, 8.5e2, 5.2e5, 1.8e7", "rev-vdW-DF2": "3.7e2, 3.9e4, 8.0e6, 1.5e8", "PBEsol": "7.8e-1, 2.9e2, 2.4e5, 1.0e7", "HSE06": "7.7e0, 1.8e3, 8.9e5, 2.8e7", "fastest_over_slowest": "4.7e2, 1.4e2, 33, 15"}}, "routes_in_r²SCAN+rVV10": {"barrier for hopping, in the easiest direction": "The route runs along the [1-10] chains. On the corrected potential the route has 2 moves, of 2.2 and 2.2 Å, and advances by (4.0, 0.0) Å.", "barrier for hopping, in any other direction": "The route runs across the [1-10] chains. On the corrected potential the route has 2 moves, of 3.6 and 2.4 Å, and advances by (0.0, 5.7) Å."}, "sites_and_saddles_in_r²SCAN+rVV10": {"lowest site": {"nearest_neighbours_A": "1 Ga at 2.63, 2 As at 2.80", "height_over_the_clean_slab's_outermost_atom_A": 1.05, "most_displaced_atom_of_the_slab": "Ga, by 0.64 Å", "adatom's_Bader_charge_e": 0.81, "adatom's_Hirshfeld_moment_muB": 0.44, "cell's_moment_muB": 1.0, "highest_filled_and_lowest_empty_level_at_the_sampled_k_points_from_the_vacuum_eV": {"r²SCAN+rVV10": [-4.46, -3.78], "HSE06+D3(BJ)": [-4.5, -3.63]}, "atoms_around_the_adatom_A": "Al 0.00 0.00 0.00; Ga 0.00 2.31 -1.26; As 1.91 -1.69 -1.13; As -1.92 -1.69 -1.13; Ga 0.00 -2.99 -1.79; As 0.00 0.99 -3.35; Ga 1.96 -0.45 -3.32; Ga -1.96 -0.45 -3.32"}, "saddle of the hop in the easiest direction": {"energy_over_the_lowest_site_eV": 0.216, "nearest_neighbours_A": "1 Ga at 2.63, 1 As at 2.69", "height_over_the_clean_slab's_outermost_atom_A": 1.18, "most_displaced_atom_of_the_slab": "Ga, by 0.55 Å", "adatom's_Bader_charge_e": 0.68, "adatom's_Hirshfeld_moment_muB": 0.49, "cell's_moment_muB": 1.0, "highest_filled_and_lowest_empty_level_at_the_sampled_k_points_from_the_vacuum_eV": {"r²SCAN+rVV10": [-4.58, -3.79], "HSE06+D3(BJ)": [-4.66, -3.62]}, "adatom's_rough_share_of_the_motion_along_the_path": 0.92, "atoms_around_the_adatom_A": "Al 0.00 0.00 0.00; Ga 1.10 1.89 -1.46; As -0.79 -2.20 -1.34; As -0.86 3.40 -1.15; As 1.16 0.49 -3.48; Ga -0.81 -0.93 -3.49; As 3.16 -2.15 -1.19; Ga -2.87 2.28 -1.81; Ga 1.25 -3.41 -1.90"}, "saddle of the hop in another direction": {"energy_over_the_lowest_site_eV": 0.721, "nearest_neighbours_A": "2 As at 2.71, 1 Ga at 3.02", "height_over_the_clean_slab's_outermost_atom_A": 1.42, "most_displaced_atom_of_the_slab": "Ga, by 0.49 Å", "adatom's_Bader_charge_e": 0.72, "adatom's_Hirshfeld_moment_muB": 0.08, "cell's_moment_muB": 1.0, "highest_filled_and_lowest_empty_level_at_the_sampled_k_points_from_the_vacuum_eV": {"r²SCAN+rVV10": [-4.38, -3.82], "HSE06+D3(BJ)": [-4.36, -3.59]}, "adatom's_rough_share_of_the_motion_along_the_path": 0.95, "atoms_around_the_adatom_A": "Al 0.00 0.00 0.00; As 2.00 -1.01 -1.52; As -2.00 -1.01 -1.52; Ga 0.00 -2.48 -1.73; As 0.00 1.66 -3.66; Ga 0.00 3.46 -2.05; Ga 2.00 0.24 -3.63; Ga -2.00 0.24 -3.63"}, "other site 1": {"energy_over_the_lowest_site_eV": 0.049, "nearest_neighbours_A": "1 As at 2.68, 1 Ga at 2.76, 1 Ga at 2.77, 1 Ga at 3.23", "height_over_the_clean_slab's_outermost_atom_A": 0.61, "most_displaced_atom_of_the_slab": "Ga, by 0.37 Å", "adatom's_Bader_charge_e": 0.7, "adatom's_Hirshfeld_moment_muB": 0.21, "cell's_moment_muB": 1.0, "highest_filled_and_lowest_empty_level_at_the_sampled_k_points_from_the_vacuum_eV": {"r²SCAN+rVV10": [-4.97, -4.34]}, "atoms_around_the_adatom_A": "Al 0.00 0.00 0.00; As 0.00 -2.57 -0.76; Ga -1.92 1.73 -0.98; Ga 1.92 1.73 -0.98; Ga 0.00 -1.32 -2.95; As 0.00 3.22 -0.65; As -1.98 0.12 -2.86; As 1.99 0.12 -2.86"}}, "in_the_other_searches": {"PBEsol": {"lowest site": {"nearest_neighbours_A": "1 Ga at 2.55, 2 As at 2.65, 1 As at 2.95", "size_of_the_adatom's_moment_muB": 0.13}, "saddle of the easiest hop": {"nearest_neighbours_A": "1 Ga at 2.62, 1 As at 2.67", "size_of_the_adatom's_moment_muB": 0.41}}}, "clean_surface": {"band_edges_on_a_Γ_centred_2x2_mesh_from_the_vacuum_eV": {"r²SCAN+rVV10": [-5.17, -4.16], "HSE06+D3(BJ)": [-5.33, -4.0]}, "the_same_at_the_k_points_of_the_adatom's_runs,_which_can_miss_the_edges": {"r²SCAN+rVV10": [-5.54, -3.85], "HSE06+D3(BJ)": [-5.7, -3.67]}}, "free_atom": {"moment_muB": {"r²SCAN+rVV10": 1.0, "rev-vdW-DF2": 1.0, "PBEsol": 1.0, "HSE06+D3(BJ)": 1.0}}, "run_times": ["r²SCAN+rVV10 relaxation of a clean slab (60 atoms): 88 s on 16 vCPUs (AMD EPYC).", "search for sites and paths on the learned potential PET-MAD-S v1.6.0 (61 atoms): 138 s on 8 vCPUs (AMD EPYC).", "r²SCAN+rVV10 single points that steer the search in the DFT code, 15 runs (61 atoms): 12 to 21 s each on one H100.", "search for sites and paths on the learned potential PET-MAD-S v1.6.0, corrected to the DFT points so far, 7 runs (61 atoms): 102 to 1,039 s each on 8 vCPUs (AMD EPYC, Intel Xeon).", "r²SCAN+rVV10 points that settle a minimum, and its search for lower states, in the DFT code, 3 runs (61 atoms): 41 to 48 s each on one H100.", "r²SCAN+rVV10 points that settle a saddle, and its search for lower states, in the DFT code, 3 runs (61 atoms): 48 to 105 s each on one H100.", "r²SCAN+rVV10 single point of a clean slab, with the search for lower states, in the DFT code (60 atoms): 107 s on 16 vCPUs (AMD EPYC).", "r²SCAN+rVV10 states of a free atom in the DFT code (1 atoms): 222 s on 8 vCPUs (AMD EPYC).", "r²SCAN+rVV10 single point of a clean slab, for its band edges, in the DFT code (60 atoms): 7 s on one H200.", "r²SCAN+rVV10 single points for the adatom's vibrations in the DFT code, 3 runs (61 atoms): 23 to 34 s each on one H100.", "rev-vdW-DF2 relaxation of a clean slab, 2 runs (60 atoms): 38 to 86 s each on 16 vCPUs (AMD EPYC, Intel Xeon).", "rev-vdW-DF2 single point of a clean slab, with the search for lower states, in the DFT code (60 atoms): 60 s on 16 vCPUs (AMD EPYC).", "rev-vdW-DF2 states of a free atom in the DFT code (1 atoms): 147 s on 8 vCPUs (AMD EPYC).", "rev-vdW-DF2 points that settle a saddle, and its search for lower states, in the DFT code, 3 runs (61 atoms): 47 to 99 s each on one H100.", "rev-vdW-DF2 points that settle a minimum, and its search for lower states, in the DFT code, 3 runs (61 atoms): 28 to 67 s each on one H100.", "PBEsol relaxation of a clean slab, 2 runs (60 atoms): 19 to 67 s each on 16 vCPUs (AMD EPYC, Intel Xeon).", "PBEsol single point of a clean slab, with the search for lower states, in the DFT code (60 atoms): 86 s on 16 vCPUs (Intel Xeon).", "PBEsol states of a free atom in the DFT code (1 atoms): 65 s on 8 vCPUs (AMD EPYC).", "PBEsol points that settle a saddle, and its search for lower states, in the DFT code, 3 runs (61 atoms): 34 to 71 s each on one H100.", "PBEsol points that settle a minimum, and its search for lower states, in the DFT code, 2 runs (61 atoms): 33 to 50 s each on one H100.", "PBEsol single points that steer the search in the DFT code, 5 runs (61 atoms): 9 to 20 s each on one H100.", "HSE06+D3(BJ) single point of a clean slab, with the search for lower states, in the DFT code (60 atoms): 33 s on one H200.", "HSE06+D3(BJ) states of a free atom in the DFT code (1 atoms): 56 s on 8 vCPUs (AMD EPYC).", "HSE06+D3(BJ) single point of a clean slab, for its band edges, in the DFT code (60 atoms): 12 s on one H200.", "HSE06+D3(BJ) single points, with the search for lower states, in the DFT code (61 atoms): 82 s on one H100."]}